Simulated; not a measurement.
{"formula": "SrMnO3", "space_group": "P6_3/mmc", "property": "Raman spectrum", "method": {"name": "harmonic modes at Γ, from force constants by displacements in r²SCAN+U, and Raman tensors by perturbation theory in PBEsol, with Placzek's formula for a powder's areas at 532 nm and 300 K, off resonance", "program": "The DFT code, with our own scripts for the modes, their symmetries and their areas", "known_error": "In our tests on 11 magnets with a gap, ten of them with a U, half of 62 measured Raman lines were met within 1.2%, and nine in ten within 3.8%; none of those crystals had an imaginary mode at Γ."}, "notes": ["Strongest means of largest area. Widths aren't calculated, and a narrow line may stand taller.", "At third order the DFT code takes a magnet only in a GGA without a U, whose gap is usually far too narrow, and the response may then be several times too large. So the lines' areas, the permittivity and any longitudinal frequency are unsettled, and nothing that rests on them counts as a value.", "A mode whose frequency is imaginary or zero has no Raman strength.", "Only a few kinds of bond are examined in naming a mode's motion, so it may also stretch others.", "Scattering by magnons is left out.", "A negative frequency is an imaginary one.", "The remaining notes are on the crystal's structure and ground state.", "In our tests on oxides, the gap in r²SCAN with a U missed measured ones by 0.5 eV on average, and was about as often too wide as too narrow.", "r²SCAN+U can choose the wrong magnetic order, or give one to a crystal that really has none."], "caution": "Some of these results are doubtful; see the notes after them.", "structure": {"cell": {"a": 5.427, "c": 13.398}, "sites": [["Sr", "2b", 0, 0, 0.25], ["Sr", "4f", "1/3", "2/3", 0.0886], ["Mn", "2a", 0, 0, 0], ["Mn", "4f", "1/3", "2/3", 0.6565], ["O", "6h", 0.5145, 0.029, 0.25], ["O", "12k", 0.1647, 0.3294, 0.5811]], "relaxed_in": "r²SCAN+U (U = 1.7 eV on Mn)", "starting_structure": "a calculated one from the Materials Project"}, "values": {"lines_allowed_by_symmetry": 19, "strongest_line_cm-1": null, "strongest_line_percent_of_area": null, "strongest_line_efficiency_1e-9_per_cm_per_sr": null, "total_efficiency_1e-9_per_cm_per_sr": null, "lines": [{"frequency_cm-1": -35, "symmetry": "E1g", "area_percent_of_strongest": null, "kinetic_energy_and_motion": "O 88%"}, {"frequency_cm-1": 68, "symmetry": "E2g", "area_percent_of_strongest": null, "kinetic_energy_and_motion": "O 68%, Sr 24%"}, {"frequency_cm-1": 111, "symmetry": "E2g", "area_percent_of_strongest": null, "kinetic_energy_and_motion": "Sr 60%, O 36%"}, {"frequency_cm-1": 119, "symmetry": "A1g", "area_percent_of_strongest": null, "kinetic_energy_and_motion": "Sr 99%"}, {"frequency_cm-1": 140, "symmetry": "E1g", "area_percent_of_strongest": null, "kinetic_energy_and_motion": "Sr 93%"}, {"frequency_cm-1": 149, "symmetry": "E2g", "area_percent_of_strongest": null, "kinetic_energy_and_motion": "Sr 98%"}, {"frequency_cm-1": 209, "symmetry": "E2g", "area_percent_of_strongest": null, "kinetic_energy_and_motion": "O 45%, Mn 38%, Sr 17%"}, {"frequency_cm-1": 313, "symmetry": "E1g", "area_percent_of_strongest": null, "kinetic_energy_and_motion": "Mn 83%, O 16%"}, {"frequency_cm-1": 383, "symmetry": "A1g", "area_percent_of_strongest": null, "kinetic_energy_and_motion": "O 63%, Mn 37%"}, {"frequency_cm-1": 385, "symmetry": "E1g", "area_percent_of_strongest": null, "kinetic_energy_and_motion": "O 94%"}, {"frequency_cm-1": 388, "symmetry": "E2g", "area_percent_of_strongest": null, "kinetic_energy_and_motion": "O 97%"}, {"frequency_cm-1": 444, "symmetry": "A1g", "area_percent_of_strongest": null, "kinetic_energy_and_motion": "O 50%, Mn 49%"}, {"frequency_cm-1": 447, "symmetry": "E2g", "area_percent_of_strongest": null, "kinetic_energy_and_motion": "O 76%, Mn 23%"}, {"frequency_cm-1": 457, "symmetry": "E1g", "area_percent_of_strongest": null, "kinetic_energy_and_motion": "O 98%; stretches Mn–O"}, {"frequency_cm-1": 560, "symmetry": "E2g", "area_percent_of_strongest": null, "kinetic_energy_and_motion": "O 78%, Mn 21%; stretches Mn–O"}, {"frequency_cm-1": 607, "symmetry": "E1g", "area_percent_of_strongest": null, "kinetic_energy_and_motion": "O 98%; stretches Mn–O"}, {"frequency_cm-1": 613, "symmetry": "E2g", "area_percent_of_strongest": null, "kinetic_energy_and_motion": "O 97%; stretches Mn–O"}, {"frequency_cm-1": 663, "symmetry": "A1g", "area_percent_of_strongest": null, "kinetic_energy_and_motion": "O 92%; stretches Mn–O"}, {"frequency_cm-1": 818, "symmetry": "A1g", "area_percent_of_strongest": null, "kinetic_energy_and_motion": "O 95%; stretches Mn–O"}], "optical_modes_by_where_symmetry_allows_them": {"Raman": "5A1g + 6E1g + 8E2g", "infrared": "6A2u + 8E1u", "neither Raman nor infrared": "A1u + 2A2g + 6B1g + 2B1u + B2g + 6B2u + 7E2u"}, "mean_electronic_permittivity_in_PBEsol": null}, "ground_state": {"method": "r²SCAN+U", "program": "dft", "energy_above_hull_meV_per_atom": 7, "magnetic_order": "antiferromagnetic"}, "notes_on_the_results": {"notes": ["By the unsettled areas, the line of largest area above 50 cm⁻¹, at 663 cm⁻¹ and of symmetry A1g, has an efficiency of 2498 × 10⁻⁹ per cm and steradian, and 47% of the area of all the lines above 50 cm⁻¹. Together, they have 5326 × 10⁻⁹ per cm and steradian.", "In the vibration at 663 cm⁻¹, with the largest move of an atom taken as 0.1 Å, the first-order changes of length include −0.01 to +0.09 Å for Mn–O (1.88 to 1.90 Å long, and changing most at 1.90) and −0.06 to 0.00 Å for Sr–O (2.72 to 2.77 Å long, and changing most at 2.75).", "For the three strongest lines by the unsettled areas, the sites with at least 15% of the kinetic energy are: O1 (92%) in the A1g line at 663 cm⁻¹; Sr2 (99%) in the A1g line at 119 cm⁻¹; O1 (77%) and Mn2 (21%) in the E2g line at 560 cm⁻¹. An element's sites are numbered in the structure's order.", "With a least direct gap of only 1.34 eV in PBEsol, the Raman strengths are rough, and in our test a gap of 1.2 eV gave ZnO the wrong strongest line. They grow fast as a gap narrows, so any error in the gap shows in them, and a laser of 2.33 eV that is near the real gap, or above it, gives other strengths, by resonance.", "An imaginary frequency means that in r²SCAN+U the crystal would distort along that vibration. Moving the atoms along the vibration at 35i cm⁻¹ would lower the space group to C2/c or C2/m, or further, depending on how its components are combined.", "An imaginary mode, A2g at 18i cm⁻¹, isn't Raman-active, and so isn't among the lines.", "Its harmonic spectrum, by frozen waves, has a mode of 35i cm⁻¹ at Γ, so the crystal may distort at 0 K, and all of this is for the undistorted structure.", "The remaining notes are on the crystal's structure and ground state.", "The crystal lies 7 meV per atom above another structure of this formula, one from the Materials Project in space group C222_1."]}, "run_times": {"this_property": ["r²SCAN+U finite-difference Γ-point phonons with their ground state (30 atoms, 50 k-points, spin-polarised): 15 min on 16 vCPUs (AMD EPYC).", "PBEsol single point, 2 runs (30 atoms, 50 k-points, spin-polarised): 32 to 38 s each on 4 vCPUs (Intel Xeon).", "PBEsol single point (30 atoms, 147 k-points, spin-polarised): 10 s on 16 vCPUs (AMD EPYC).", "PBEsol DFPT Raman tensors and χ⁽²⁾ with their ground state (30 atoms, 50 k-points, 256-point k-mesh for the field's response in a reduced basis, spin-polarised): 2.4 h on 32 vCPUs (Intel Xeon).", "PBEsol single point with band energies, 2 runs (30 atoms, 147 k-points, spin-polarised): 15 s (bands at 11 k-points) and 20 s (bands at 49 k-points) on 16 vCPUs (Intel Xeon).", "Together these used 81 vCPU-hours."]}}